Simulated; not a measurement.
{"formula": "C26H18Br2N2Ni", "space_group": "P-1", "property": "Bader charges", "method": {"name": "r²SCAN+rVV10, with Bader's analysis of the density", "program": "our DFT code", "known_error": "In our tests on over 100 crystals, our DFT code's and VASP's mean charges of an element differed by 0.01 e in the median, and by about 0.3 e at most, in perchlorates, where our DFT code's match a calculation with all the electrons."}, "notes": ["Sites are numbered by element in the order of the structure's list, and are given only where an element's atoms differ by 0.05 e or more.", "A Bader charge is not an oxidation state: in a salt it's usually smaller, and in an alloy it also counts how the atoms share the space.", "Our own script averages the atoms' charges, and gives any maximum of the density on a bond between two like atoms of a non-metal or metalloid to those atoms.", "The remaining notes are on the crystal's structure and ground state.", "In a crystal of molecules, the gap in r²SCAN+rVV10 was typically 35 to 45% narrower than by G₀W₀ in our tests."], "values": {"mean_charges_e": {"N": -1.57, "H": 0.06, "Ni": 0.74, "C": 0.08, "Br": -0.44}, "charges_of_unlike_sites_e": {"C1": 0.92, "C2": -0.04, "C3": -0.04, "C4": -0.04, "C5": -0.03, "C6": -0.01, "C7": 0.4, "C8": -0.04, "C9": 0.01, "C10": 0.01, "C11": -0.02, "C12": -0.02, "C13": -0.03}, "mean_basin_volumes_Å3": {"N": 15.9, "H": 6.5, "Ni": 12.9, "C": 11.1, "Br": 38.1}}, "structure": {"cell": {"a": 8.416, "b": 8.728, "c": 9.369, "alpha": 66.41, "beta": 71.68, "gamma": 59.61}, "sites": [["N", "2i", 0.1699, 0.143, 0.6768], ["H", "2i", 0.0572, 0.8865, 0.6438], ["H", "2i", 0.0991, 0.7105, 0.9222], ["H", "2i", 0.1588, 0.7194, 0.4472], ["H", "2i", 0.2472, 0.3663, 1.0034], ["H", "2i", 0.266, 0.0034, 0.4499], ["H", "2i", 0.3472, 0.1998, 0.8109], ["H", "2i", 0.4326, 0.5173, 0.3194], ["H", "2i", 0.425, 0.1073, 0.1834], ["H", "2i", 0.4909, 0.6364, 0.8798], ["Ni", "1a", 0, 0, 0], ["C", "2i", 0.1017, 0.0878, 0.8027], ["C", "2i", 0.123, 0.7357, 0.6792], ["C", "2i", 0.146, 0.6371, 0.8358], ["C", "2i", 0.1786, 0.6422, 0.5692], ["C", "2i", 0.2281, 0.4442, 0.8817], ["C", "2i", 0.2558, 0.4478, 0.6153], ["C", "2i", 0.2597, 0.2042, 0.5313], ["C", "2i", 0.2827, 0.3502, 0.7726], ["C", "2i", 0.3042, 0.3514, 0.4989], ["C", "2i", 0.3017, 0.117, 0.419], ["C", "2i", 0.3937, 0.4064, 0.3478], ["C", "2i", 0.3907, 0.1752, 0.2709], ["C", "2i", 0.4368, 0.32, 0.2356], ["Br", "2i", 0.2657, 0.9093, 0.0955]], "relaxed_in": "r²SCAN+rVV10", "starting_structure": "a measured one from the Crystallography Open Database"}, "ground_state": {"method": "r²SCAN+rVV10", "program": "our DFT code", "energy_above_hull_meV_per_atom": 247, "magnetic_order": "none"}, "notes_on_the_results": {"notes": ["The basins leave out 2% of the cell, where the density is under 0.001 electrons per bohr³."]}, "run_times": {"this_property": ["Our DFT code, r²SCAN+rVV10 single point with Bader charges (49 atoms, 80 k-points): 42 s on 16 vCPUs (AMD EPYC)."]}}